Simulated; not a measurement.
{"series": "infrared bands: recombinative desorption, as the site changes (reaction: H* + H* → H₂(g); crystal: Si₀.₂₅Ge₀.₇₅; face: (001)-2×1; cover of the other sites: none)", "what_changes": "the site", "about": "These values are gathered from the members' own records, and the series may have further members that aren't given here. A pair of members is compared in the methods that have both. The methods disagree on it if two put it in opposite orders, each by more than any stated margin, and it's otherwise too close to tell if one is within that margin. Signs are counted likewise. A percentage is null where the mean size is within the margin. Agreement between methods doesn't show that they're right.", "quantities": [{"quantity": "the harmonic wavenumber of the mean A–H stretch of AH, before the step, in cm⁻¹", "methods_and_checks": ["Plane-wave PAW DFT on slabs in VASP 6.6.1, with each method's force constants at its own minimum, for the atoms around the named group alone. In the quantity's name, M stands for an added group's central atom, A for one of the face's own atoms other than C, N, O or a chalcogen, and Hal for a halogen. A mean is over r²SCAN+rVV10's modes of that motion, by our code's assignment, whatever their phase or intensity, so neither it nor a highest mode need be where a member's band peaks. The other methods' modes are matched to those. Anharmonicity, which these values lack, lowers a stretch of H by about 4%, or more if it's hydrogen-bonded. Against 31 measured bands of groups on semiconductors, r²SCAN+rVV10's wavenumbers (with anharmonicity for stretches of H, and otherwise harmonic) are a median 0.6% off, or 12 cm⁻¹, with 12 too high. 30 are within 6%, and the worst is 7% off. Of 23 differences of 20 cm⁻¹ or more between like bands, 23 have the right sign, and their median error is 30%. That passed our marks, which were a median of 2.5%, nine in ten within 6%, four signs in five, and differences to 50%."], "members": [{"member": "at neighbouring atoms of two dimers in one row (Si–H and Si–H)", "note": "Here it mixes the Si–H stretch of SiH on three Ge (50%) and the Si–H stretch of SiH on two Ge and Si (50%).", "r²SCAN+rVV10": 2151.0, "rev-vdW-DF2": 2066.0, "PBEsol": 2083.0}, {"member": "at the two atoms of one dimer (Si–H and Si–H)", "note": "Here it's the mean Si–H stretch of SiH on two Ge and Si.", "r²SCAN+rVV10": 2163.0, "rev-vdW-DF2": 2078.0, "PBEsol": 2092.0}], "agreement": {"margin": 10.0, "all methods": {"on_each_member's_sign": {"agree": 2, "disagree": 0}, "on_each_pair's_order": {"agree": 0, "disagree": 0, "too_close_to_tell": 1}}, "rev-vdW-DF2 against r²SCAN+rVV10": {"on_each_member's_sign": {"agree": 2, "disagree": 0}, "on_each_pair's_order": {"agree": 1, "disagree": 0}, "mean_difference": -85.0, "mean_absolute_difference_as_percent_of_the_mean_size": 3.9, "mean_absolute_difference_in_changes_between_members_as_percent_of_their_mean_size": 0.0}, "PBEsol against r²SCAN+rVV10": {"on_each_member's_sign": {"agree": 2, "disagree": 0}, "on_each_pair's_order": {"agree": 0, "disagree": 0, "too_close_to_tell": 1}, "mean_difference": -69.5, "mean_absolute_difference_as_percent_of_the_mean_size": 3.2, "mean_absolute_difference_in_changes_between_members_as_percent_of_their_mean_size": 25.0}}}]}